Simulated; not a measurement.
{"formula": "Tl6Se2IBr2", "space_group": "C2/m", "property": "relaxed structure and formation energy", "method": {"name": "r²SCAN+rVV10", "program": "our DFT code"}, "notes": ["The values with spin–orbit coupling rest on a further run, with no atom moved. All the others leave it out. In our tests on six compounds, our DFT code and VASP differed by 0.01 eV per atom on average in the coupling's effect on the formation energy.", "The hull is built from a list of measured and predicted phases of these elements, in the same method. Most of those were relaxed by a learned potential and then loosely by DFT, which in a few left the potential's cell as it was.", "Without spin–orbit coupling, which lowers free atoms of Tl, Pb, Bi and Po, the cohesive energy is too high.", "The states at the Fermi level are averaged over about 0.1 eV.", "A label such as Tl1 counts that element's sites, in the structure's order.", "Our list of phases has no other structure of this formula, so none was compared."], "structure": {"cell": {"a": 7.285, "b": 14.579, "c": 7.587, "beta": 113.91}, "sites": [["Tl", "4i", 0.331, 0, 0.7523], ["Tl", "8j", 0.2116, 0.3211, 0.7384], ["Se", "4g", 0, 0.309, 0], ["I", "2a", 0, 0, 0], ["Br", "4h", 0, 0.1373, 0.5]], "relaxed_in": "r²SCAN+rVV10", "before_relaxation": {"source": "a calculated one from the Alexandria database", "space_group": "C2/m", "cell": {"a": 7.795, "b": 14.502, "c": 8.139, "beta": 108.87}, "sites": [["Tl", "4i", 0.2825, 0, 0.7636], ["Tl", "8j", 0.2477, 0.3092, 0.7698], ["Se", "4g", 0, 0.3314, 0], ["I", "2a", 0, 0, 0], ["Br", "4h", 0, 0.1541, 0.5]]}}, "values": {"formation_energy_eV_per_atom": -0.561, "energy_above_hull_meV_per_atom": 108, "cohesive_energy_eV_per_atom": 2.74, "band_gap_eV": 0.0, "states_at_fermi_level_per_eV_per_atom": 0.41, "unenhanced_sommerfeld_coefficient_mJ_per_K2_per_mol_of_atoms": 0.96, "density_g_per_cm3": 7.53, "volume_Å3_per_atom": 33.49, "magnetic_order": "none", "formation_energy_with_spin_orbit_eV_per_atom": -0.494, "band_gap_with_spin_orbit_eV": 0.0, "states_at_fermi_level_with_spin_orbit_per_eV_per_atom": 0.42, "dimensions_of_bonding": 3, "is_polar": false, "nearest_neighbours_Å": {"Tl–Se": 2.93, "Tl–Br": 3.12, "Tl–I": 3.43}, "neighbours": {"Tl1": "2 Br at 3.12 Å, 2 Se at 3.31 Å, 1 Tl at 3.56 Å and 1 I at 3.61 Å", "Tl2": "2 Se at 2.93 and 2.97 Å, 2 Br at 3.25 and 3.34 Å, 1 I at 3.43 Å and 1 Tl at 3.68 Å", "Se": "6 Tl (2 at 2.93, 2 at 2.97 and 2 at 3.31 Å)", "I": "6 Tl (4 at 3.43 and 2 at 3.61 Å)", "Br": "6 Tl (2 at 3.12, 2 at 3.25 and 2 at 3.34 Å)"}, "lowest_mixture_of_other_formulas": [{"formula": "Tl6SeBr4", "space_group": "P4/mnc", "share_of_atoms": 0.464, "formation_energy_eV_per_atom": -0.816, "structure_is_by_analogy": true}, {"formula": "Tl6SeI4", "space_group": "P4/mnc", "share_of_atoms": 0.25, "formation_energy_eV_per_atom": -0.655, "structure_is_from": "the Materials Project"}, {"formula": "TlSe", "space_group": "I4/mcm", "share_of_atoms": 0.182, "formation_energy_eV_per_atom": -0.371, "structure_is_from": "the Materials Project"}, {"formula": "Tl5Se2Br", "space_group": "I4/mcm", "share_of_atoms": 0.104, "formation_energy_eV_per_atom": -0.572, "structure_is_from": "the Materials Project"}], "energy_above_that_mixture_meV_per_atom": 108}, "notes_on_the_results": {"notes": ["DFT reaches this structure both by itself and after a learned potential has taken the relaxation's first steps. No distortion of lower symmetry was looked for, except any that an order of spins or orbitals brings, so the crystal may be unstable against one.", "Through its 2 Se, 1 I and 2 Br, each Tl shares edges with 8 Tl, and corners with 9 Tl (Tl–Se/Br/I–Tl 69 to 180°).", "The formation energy is relative to hcp Tl, trigonal Se, solid I₂ and solid Br₂.", "No lower state came from starting with parallel or opposed spins.", "Its Fermi level lies about 0.7 eV below a gap of about 0.9 eV, with 1 hole between them for every 11 atoms."], "on_the_method": {"known_error": "On compounds with a large volume per atom in our tests, it missed measured formation enthalpies by 0.06 eV per atom and volumes by 1.7% on average. Its competing phases and elements may have used any of our builds. Put on one zero, their energies agreed within 0.13 meV per atom in nine of ten, but about one magnetic run in fifty ended in another state."}}, "run_times": {"relaxation_and_ground_state": ["The learned potential PET-MAD, first guess at the structure, which DFT may not use (11 atoms): 12 s on 4 vCPUs (Intel Xeon).", "Our DFT code, r²SCAN+rVV10 single point, 2 runs (11 atoms, 3×3×3 k-mesh, spin-polarised): 27 to 37 s each on 4 vCPUs (Intel Xeon).", "Our DFT code, r²SCAN+rVV10 single point, 11 runs (light settings): from 8 s (11 atoms, 108 k-points) to 34 s (22 atoms, 75 k-points, spin-polarised) on 16 vCPUs (Intel Xeon), summing to 3.5 min.", "Our DFT code, r²SCAN+rVV10 relaxation, 5 runs (11 atoms): from 14 s (108 k-points, 2 steps) to 29 s (294 k-points, 2 steps) on 16 vCPUs, summing to 1.7 min.", "Our DFT code, r²SCAN+rVV10 single point with band energies (11 atoms, 135 k-points, bands at 211 k-points): 22 s on 16 vCPUs (Intel Xeon).", "Our DFT code, r²SCAN+rVV10 single point with density of states (11 atoms, 60 k-points, 480-point k-mesh for the density of states): 17 s on 16 vCPUs (Intel Xeon).", "Our DFT code, r²SCAN+rVV10+SOC single point with density of states (11 atoms, 60 k-points, 480-point k-mesh for the density of states): 54 s on 16 vCPUs (Intel Xeon).", "Together these used 1.9 vCPU-hours."]}}